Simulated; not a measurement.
{"formula": "MgZn2O3", "space_group": "Imm2", "property": "lattice thermal conductivity", "of": {"temperature_K": 600}, "method": {"name": "the phonons' Boltzmann equation with three-phonon, four-phonon and isotope scattering, and wave-like tunnelling between branches, on forces from r²SCAN", "program": "The DFT code, phono3py 4.13 and FourPhonon 1.3, with our own scripts for the force constants", "known_error": "In our test of r²SCAN near 300 K on 44 crystals that are bonded in three dimensions, it lay typically 13% above single crystals' measured values and 50% above polycrystals', and one in ten was off by a factor of 2."}, "notes": ["Mg and Zn are ordered here on sites with like surroundings, over which a real sample may mix them at random. The conductivity is the ordered model's. Scattering by disorder is left out, so the disordered alloy's may be several times lower, above all where it mixes unlike masses.", "The conductivity is a mean over directions, for the perfect lattice as it is at 0 K, whether or not that survives to this temperature.", "The force constants were fitted to the forces in 244 randomly displaced supercells, with Born charges found by perturbation theory with r²SCAN.", "The strongest bonds set the cubic forces' share, which says little of a loosely held atom.", "The carriers' medians are weighted by the heat that each mode carries, and that of the free path needn't be the product of the other two. These medians follow whichever modes still carry the heat, so more scattering can raise them.", "Branches are counted from the lowest at each wavevector.", "The phonons' mesh has 2,210 wavevectors, and a listed mode's share of the heat is that of all its equivalent wavevectors together. The modes nearest Γ also stand for the longer waves that the mesh misses, so their shares, and those of the lowest frequencies, depend on the mesh. The four-phonon rates are sampled at random, so the lifetime and share of a mode that is scattered mostly that way can be far off.", "Tunnelling between branches is in the conductivity, and is left out of the shares of the heat and of the medians.", "The grains' walls are taken to scatter every phonon. The values by axis within one grain have the bulk crystal's tunnelling.", "An element's sites are numbered in the order in which the structure lists them.", "Wavevectors q are in the reciprocal axes of the conventional cell. After ≡ comes the shortest equivalent one.", "The remaining notes are on the crystal's structure and ground state.", "The gap of an oxide of Zn, Cd, In or tetravalent Sn in r²SCAN is often half the real one."], "structure": {"cell": {"a": 3.231, "b": 9.662, "c": 4.536}, "sites": [["Mg", "2a", 0, 0, 0], ["Zn", "4d", 0, 0.3333, 0.9961], ["O", "2b", 0, 0.5, 0.7443], ["O", "4d", 0, 0.1656, 0.7481]], "relaxed_in": "r²SCAN", "starting_structure": "a calculated one from the Alexandria database"}, "values": {"conductivity_W_per_m_K": 14, "conductivity_by_axis_W_per_m_K": {"a": 17, "b": 12, "c": 14}, "isotopically_pure_conductivity_W_per_m_K": 15, "conductivity_in_100_nm_grains_W_per_m_K": 9.2, "conductivity_by_axis_within_one_100_nm_grain_W_per_m_K": {"a": 12, "b": 7.7, "c": 8.2}, "frequency_below_which_heat_is_carried_in_100_nm_grains_cm-1": {"50%": 95, "90%": 218}, "percent_of_heat_by_the_lowest_three_branches_in_100_nm_grains": 72, "lattice_thermal_diffusivity_mm2_per_s": 4.4, "isochoric_heat_capacity_MJ_per_m3_K": 3.27, "heat_carriers": {"median_free_path_nm": 46, "median_speed_km_per_s": 3.5, "median_lifetime_ps": 12, "percent_of_heat_capacity_that_carries_half_the_heat": 1.3}, "frequency_below_which_heat_is_carried_cm-1": {"50%": 78, "90%": 187}, "percent_of_heat_by_frequency_cm-1": {"0 to 25": 7, "25 to 50": 20, "50 to 75": 22, "75 to 100": 22, "100 to 125": 12, "125 to 150": 4, "150 to 175": 2, "175 to 200": 3, "200 to 225": 2, "225 to 250": 2, "over 250": 4}, "percent_of_heat_by_branch": {"1": 27, "2": 33, "3": 22, "4": 5, "5": 3, "6": 2, "7 to 18": 9}, "modes_that_carry_the_most_heat": [{"branch": 2, "at": "q = (0, 0, 1/13)", "equivalent_wavevectors": 2, "frequency_cm-1": 22, "speed_km_per_s": 3.8, "lifetime_ps": 280, "percent_of_heat": 2.5}, {"branch": 3, "at": "q = (1/17, 0, 0)", "equivalent_wavevectors": 2, "frequency_cm-1": 43, "speed_km_per_s": 6.3, "lifetime_ps": 80, "percent_of_heat": 2.2}, {"branch": 3, "at": "q = (0, 1/5, 0)", "equivalent_wavevectors": 2, "frequency_cm-1": 45, "speed_km_per_s": 6.5, "lifetime_ps": 62, "percent_of_heat": 2.1}, {"branch": 3, "at": "q = (0, 0, 1/13)", "equivalent_wavevectors": 2, "frequency_cm-1": 33, "speed_km_per_s": 5.9, "lifetime_ps": 93, "percent_of_heat": 1.9}, {"branch": 3, "at": "q = (1/17, 1/5, 1/13)", "equivalent_wavevectors": 8, "frequency_cm-1": 68, "speed_km_per_s": 6.1, "lifetime_ps": 21, "percent_of_heat": 1.7}, {"branch": 2, "at": "q = (1/17, 1/5, 0)", "equivalent_wavevectors": 4, "frequency_cm-1": 36, "speed_km_per_s": 3.5, "lifetime_ps": 110, "percent_of_heat": 1.7}, {"branch": 3, "at": "q = (1/17, 0, 1/13)", "equivalent_wavevectors": 4, "frequency_cm-1": 61, "speed_km_per_s": 7.0, "lifetime_ps": 25, "percent_of_heat": 1.4}, {"branch": 3, "at": "q = (0, 1/5, 1/13)", "equivalent_wavevectors": 4, "frequency_cm-1": 64, "speed_km_per_s": 7.0, "lifetime_ps": 23, "percent_of_heat": 1.4}], "heat_capacity_weighted_anharmonic_linewidth_percent_of_frequency": 2.3, "cubic_forces_at_classical_thermal_displacements_percent_of_harmonic": 30, "four_phonon_percent_of_heat_carrying_phonons_scattering": 15, "tunnelling_percent_of_conductivity": 2}, "ground_state": {"method": "r²SCAN", "program": "dft", "energy_above_hull_meV_per_atom": 47, "magnetic_order": "none"}, "notes_on_the_results": {"notes": ["The conductivity would be 19% higher without four-phonon scattering, and 2% lower in the relaxation-time approximation.", "Our own correction for the longest sound waves, which phono3py's mesh samples poorly, gives 9% of the conductivity.", "Tunnelling isn't calculated again for the mean values without four-phonon scattering, with one isotope of each element and in grains, but is held at 0.28 W/(m K).", "By the fitted force constants, the lowest optical mode at Γ is 118 cm⁻¹, moving the atoms mostly along a, with 90% of its kinetic energy on Zn and 10% on O (10% on O2); and the lowest mode of the waves that double the cell, at the zone-boundary point q = (0, 0, 1) ≡ (0, 1, 0), is 68 cm⁻¹, moving the atoms mostly along a, with 84% of its kinetic energy on Zn and 16% on O (16% on O2).", "A separate calculation of its harmonic spectrum, by frozen waves, found no imaginary mode at its own wavevectors."]}, "run_times": {"this_property": ["Drawing of randomly displaced supercells: 1 s on 4 vCPUs (Intel Xeon).", "r²SCAN single point, 246 runs: from 6 s (18 atoms, 3×3×3 k-mesh) to 23 s (30 atoms, 24 k-points) on 4 vCPUs (AMD EPYC), summing to 51 min.", "r²SCAN single point, 2 runs (30 atoms, 36 k-points): 8 to 12 s each on 16 vCPUs (AMD EPYC).", "r²SCAN DFPT permittivity and Born charges with their ground state (6 atoms, 192 k-points, further k-points of its own for the field's response): 43 s on 4 vCPUs (AMD EPYC).", "phono3py and FourPhonon, phonon Boltzmann transport with three-phonon scattering and randomly sampled four-phonon processes, after a fit of force constants to given forces (6 atoms, 2,210 three-phonon q-points): 5.8 min on 16 vCPUs (Intel Xeon).", "Together these used 5.1 vCPU-hours."]}}